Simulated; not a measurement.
{"material": "amorphous H₅₀B₂₀N₁₈C₁₂ at 1.810 g/cm³", "nominal_atomic_percent": {"B": 20.0, "C": 12.0, "H": 50.0, "N": 18.0}, "how_its_cells_were_made": "Learned potentials (NEPs) cooled 6 melts of about 156 atoms (starting temperature 3400 to 3800 K) at 8.1 to 130 K/ps, at the stated density. Of several coolings of each, the amorphous one of lowest energy was annealed by the learned potential PET-MAD. The amorphous ones were 5 from NEP89. VASP, in r²SCAN+rVV10 without spin, then relaxed each glass's atoms at 0 K. Springs hindered gas molecules from forming while it was hot. The density is an input. So fast a quench leaves far more dangling bonds than a real film has, and the composition may really crystallise or unmix.", "remarks": ["Some of these results are doubtful; see the notes after them."], "cell": "Number 4 of 5. One cell's values scatter about the glass's.", "atoms_in_the_cell": {"B": 31, "C": 19, "H": 77, "N": 28}, "structure": {"method": "A learned potential's quench, last relaxed in r²SCAN+rVV10 by our DFT code.", "cubic_cell_side_angstrom": 9.823, "positions_angstrom": {"B": [[3.15, 6.53, 8.79], [4.53, 5.26, 3.7], [7.99, 4.99, 0.19], [7.54, 2.62, 9.13], [9.12, 4.14, 7.93], [0.62, 6.54, 5.74], [1.85, 1.92, 0.97], [1.76, 7.37, 7.05], [9.58, 9.53, 7.81], [4.91, 3.93, 5.87], [3.35, 9.18, 4.11], [5.4, 7.02, 7.79], [1.46, 4.27, 6.68], [1.28, 2.61, 8.56], [3.56, 1.61, 9.07], [7.12, 0.75, 7.27], [7.06, 5.25, 6.94], [8.41, 7.18, 1.41], [6.99, 5.53, 2.54], [2.61, 4.26, 0.23], [9.17, 8.9, 0.18], [3.21, 2.67, 6.91], [2.24, 7.07, 5.46], [9.59, 5.9, 3.55], [2.83, 3.71, 4.65], [5.68, 8.97, 5.89], [1.83, 8.79, 9.16], [3.57, 0.07, 1.18], [3.64, 8.53, 7.3], [2.24, 6.71, 3.6], [5.46, 1.75, 7.35]], "C": [[2.23, 3.4, 3.28], [9.34, 8.35, 1.65], [8.39, 4.94, 3.12], [0.56, 0.14, 6.54], [7.75, 9.27, 9.43], [3.6, 6.26, 2.92], [4.09, 3.96, 0.6], [8.7, 0.98, 4.73], [0.01, 0.06, 5.11], [0.67, 1.23, 1.69], [2.15, 5.67, 9.62], [8.81, 3.68, 2.39], [8.05, 9.57, 7.95], [7.04, 8.2, 5.34], [6.16, 1.15, 2.43], [8.9, 2.36, 5.25], [4.8, 8.71, 4.49], [5.98, 2.08, 3.58], [4.62, 8.88, 0.59]], "H": [[7.75, 0.62, 5.09], [4.49, 4.88, 0.98], [4.73, 8.93, 9.34], [9.1, 2.33, 6.32], [3.26, 6.47, 5.56], [9.29, 2.98, 3.05], [8.71, 4.55, 5.92], [9.57, 6.84, 7.83], [2.64, 0.61, 5.59], [4.83, 5.3, 8.86], [6.42, 3.98, 1.08], [0.85, 0.35, 4.47], [6.02, 5.47, 0.63], [6.8, 2.78, 3.65], [8.01, 2.95, 5.09], [7.03, 0.5, 2.53], [8.62, 0.99, 3.64], [7.33, 8.7, 4.41], [2.09, 8.42, 0.45], [4.24, 3.19, 1.34], [2.34, 9.8, 8.83], [0.65, 3.58, 0.49], [8.01, 3.12, 1.92], [7.35, 6.57, 8.63], [5.43, 5.79, 5.97], [5.07, 2.66, 3.44], [4.24, 7.11, 2.7], [5.49, 0.97, 9.32], [9.52, 3.93, 1.62], [2.62, 2.4, 3.09], [7.01, 8.47, 9.53], [3.85, 1.22, 4.77], [9.54, 1.58, 1.31], [9.56, 8.86, 4.88], [7.13, 7.64, 3.01], [1.31, 8.48, 4.23], [2.35, 4.99, 7.09], [1.16, 3.36, 3.23], [0.57, 1.68, 8.86], [7.32, 0.3, 0.14], [6.3, 4.55, 4.13], [7.84, 8.66, 7.41], [7.31, 2.8, 6.99], [0.67, 1.32, 2.77], [5.29, 0.51, 2.39], [0.82, 4.88, 5.83], [8.08, 4.62, 4.12], [1.23, 5.57, 9.03], [5.47, 9.05, 3.69], [3.35, 5.84, 1.95], [9.74, 2.89, 4.8], [4.67, 3.64, 9.55], [6.77, 7.18, 5.06], [4.86, 7.63, 4.42], [0.73, 0.18, 1.46], [6.62, 2.66, 0.08], [6.28, 7.4, 1.65], [2.09, 0.03, 2.61], [1.27, 5.46, 2.22], [8.47, 6.51, 5.16], [9.6, 6.34, 9.78], [7.35, 7.27, 7.18], [6.24, 1.67, 1.47], [1.59, 2.4, 5.62], [7.98, 8.17, 5.87], [0.85, 1.17, 6.77], [8.95, 9.03, 2.42], [5.61, 9.08, 1.0], [1.88, 6.3, 0.65], [4.34, 7.87, 0.88], [5.9, 1.55, 4.53], [0.54, 8.06, 1.87], [1.52, 9.44, 6.54], [2.75, 8.43, 2.21], [8.37, 1.83, 9.51], [2.61, 4.07, 2.52], [3.3, 9.58, 6.92]], "N": [[1.59, 3.23, 0.34], [0.45, 6.92, 7.12], [8.69, 6.23, 0.39], [8.36, 4.72, 6.85], [1.05, 6.06, 2.99], [9.39, 6.58, 4.77], [4.53, 6.23, 8.61], [2.24, 3.14, 5.87], [2.67, 2.25, 8.13], [4.97, 8.1, 7.04], [5.9, 5.19, 3.46], [3.11, 1.31, 0.64], [4.06, 4.37, 4.79], [0.34, 8.94, 9.0], [4.6, 2.77, 6.64], [2.98, 9.39, 2.45], [4.84, 1.33, 8.65], [2.24, 8.08, 4.28], [6.85, 6.57, 7.73], [5.92, 4.92, 6.21], [2.97, 0.72, 4.64], [2.66, 7.78, 8.16], [6.98, 2.19, 7.73], [6.0, 0.55, 6.47], [7.1, 7.08, 2.16], [6.77, 4.94, 1.07], [8.26, 4.0, 9.11], [0.61, 3.67, 7.75]]}}, "density": {"method": "It's an input.", "g_per_cm3": 1.81}, "pressure": {"method": "The static pressure at that density, in r²SCAN+rVV10 by our DFT code.", "known_error": "It was within 1.5 GPa of VASP's in 19 films. It depends on the quench, and isn't a prediction of a deposited film's stress.", "caution": "Some of these results are doubtful; see the notes after them.", "gpa": 10.4, "notes_on_the_results": {"caution": ["At this density the quenched network is strongly compressed, so the values below aren't those of a film that is free of stress."]}}, "thermal_conductivity": {"method": "Calculated by the harmonic theory of Allen and Feldman, in r²SCAN+rVV10 without spin, by our plane-wave PAW DFT code. That relaxed the cell's atoms again at its volume, to 0.003 eV/Å, and found its force constants by perturbation theory, at 500 eV and the k-point (¼, ¼, ¼). They were interpolated to 4×4×4 wavevectors, with the long-ranged forces of the Born charges. A mode's diffusivity sums its couplings to the others by the heat flux, and we gave that sum's delta function a Gaussian's standard deviation of 2.2 meV, which is four spacings of the lower half of the modes. The modes have Bose–Einstein statistics, and the structure is frozen at every temperature. Anharmonicity, the long free paths of sound waves, any electrons' heat and a film's interfaces are left out.", "known_error": "It failed its check, and can read far too low. For 17 films of silicon nitride, silicon and carbon at room temperature, it gave a median 0.7 of the measured value, and 0.4 to 1.0 for eight in ten. It told them apart no better than one constant does. Hydrogenated silicon came out at a third of the measured value, and a bulk diamond-like carbon at under a tenth. Three carbon films read 0.8 to 1.5 at room temperature, and 0.4 to 0.9 at 100 K.", "at_300_k_w_per_m_k": 1.03, "along_x_y_and_z_at_300_k_w_per_m_k": [1.13, 0.987, 0.96], "by_temperature_w_per_m_k": {"100 K": 0.434, "150 K": 0.644, "200 K": 0.803, "250 K": 0.927, "300 K": 1.03, "400 K": 1.17, "500 K": 1.27, "600 K": 1.34}}, "dielectric_response": {"method": "Perturbation theory in r²SCAN+rVV10 by our DFT code, on a shifted 2×2×2 mesh, with the ions' part from the harmonic modes at Γ. One soft mode can dominate that part in a cell.", "known_error": "These weren't checked against measurements, and defect levels in a quenched cell's gap can inflate them. In 16 cells the electronic constant was a median 7% above that of a method in VASP, and the static one 11%.", "electronic_dielectric_constant": 3.69, "static_dielectric_constant": 5.79, "mean_born_charges_e": {"B": 1.65, "C": -0.51, "H": 0.08, "N": -1.69}}, "notes_on_the_results": {"remarks": ["1 of the 6 melts ended with crystallites or stacked layers, and is left out.", "The cells together hold free molecules, which a real film might lose: 6 C2H6, 3 CH4."]}, "run_times": ["r²SCAN+rVV10 relaxation, perturbation theory with a field and Allen–Feldman sums in our DFT code (155 atoms): 765 s on 16 vCPUs (AMD EPYC)."]}